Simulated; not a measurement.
{"formula": "NiAs", "space_group": "P6_3/mmc", "property": "plasma frequency and Fermi velocity", "method": {"name": "r²SCAN", "program": "The DFT code and BoltzTraP2 26.3.1", "known_error": "In our tests on 28 metals, its plasma frequencies missed the measured ones by 13% in the median and were mostly too high, most of all in the magnets Fe and FeSn, at 1.7 and 2.6 times the measured."}, "notes": ["BoltzTraP2 interpolated the bands from 1778 irreducible k-points. The sums over the Fermi surface are at 300 K, without spin–orbit coupling. The plasma frequency is Drude's, unscreened. All electrons are taken to have one mean free path λ, which isn't calculated. Correlations that make electrons heavier are left out."], "values": {"plasma_frequency_eV": 6.69, "rms_fermi_velocity_1e5_m_per_s": 7.31, "resistivity_times_mean_free_path_1e-16_ohm_m2": 8.47, "lowest_plasma_frequency_eV": 6.54, "highest_plasma_frequency_eV": 6.99, "resistivity_times_mean_free_path_along_best_axis_1e-16_ohm_m2": 7.77, "resistivity_times_mean_free_path_along_worst_axis_1e-16_ohm_m2": 8.87}, "structure": {"cell": {"a": 3.603, "c": 5.014}, "sites": [["Ni", "2a", 0, 0, 0], ["As", "2c", "1/3", "2/3", 0.25]], "relaxed_in": "r²SCAN", "starting_structure": "a measured one from the Crystallography Open Database"}, "ground_state": {"method": "r²SCAN", "program": "dft", "energy_above_hull_meV_per_atom": 8, "magnetic_order": "none"}, "notes_on_the_results": {"notes": ["The plasma frequency is 6.54 eV in the ab plane and 6.99 along c, with a root mean square of 6.69.", "The resistivity times λ is 8.87 × 10⁻¹⁶ Ω m² in the ab plane and 7.77 along c, with a harmonic mean of 8.47."]}, "run_times": {"this_property": ["r²SCAN single point with band energies, 6 runs (4 atoms, 968 k-points): from 5 s (bands at 259 k-points) to 13 s (bands at 650 k-points) on 4 vCPUs (AMD EPYC), summing to 59 s.", "r²SCAN single point with band energies (4 atoms, 968 k-points, bands at 1,778 k-points): 17 s on 16 vCPUs (AMD EPYC).", "BoltzTraP2, band interpolation and Boltzmann transport, 4 runs (4 atoms, 5 bands): from 10 s (105 irreducible k-points) to 30 s (1,778 irreducible k-points) on 4 vCPUs (Intel Xeon), summing to 63 s.", "Together these used 13 vCPU-minutes."]}}